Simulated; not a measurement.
{"formula": "KFeHBP2O9", "space_group": "P-1", "property": "electric field gradients and quadrupole couplings", "method": {"name": "r²SCAN+U (U = 2.5 eV on Fe)", "program": "dft", "known_error": "In our tests on 74 crystals, none a known magnet or with a U, 83 quadrupole couplings lay typically 10% from the measured ones, but small ones can be far off, and in four salts with nearly degenerate d orbitals Fe's Mössbauer splittings were mostly 1.6 to 3 times too large."}, "notes": ["The gradients are for atoms at rest. Vzz is the tensor's principal value of largest size. A coupling is the size of eQVzz/h, for the isotope's tabulated quadrupole moment Q (Stone, IAEA, INDC(NDS)-0833, 2021). A site's number counts its element's sites in the structure's order.", "The gradients are those of the magnetic state, whose order, uneven filling of the orbitals or slight distortion can give a site a gradient or an asymmetry that the structure's symmetry forbids. Where it makes a site's atoms differ, the largest is given. An NQR line leaves out the hyperfine field of that order, which would split it.", "Our tests had no ²H. Where water or a CH₃, NH₃ or NH₄ group turns, a measured coupling is an average, and can be far smaller.", "The remaining notes are on the crystal's structure and ground state.", "In our tests on oxides, the gap in r²SCAN with a U missed measured ones by 0.5 eV on average, and was about as often too wide as too narrow.", "r²SCAN+U can choose the wrong magnetic order, or give one to a crystal that really has none."], "caution": "Some of these results are doubtful; see the notes after them.", "structure": {"cell": {"a": 5.168, "b": 8.07, "c": 8.355, "alpha": 87.28, "beta": 80.22, "gamma": 86.6}, "sites": [["K", "2i", 0.2231, 0.3248, 0.1121], ["Fe", "2i", 0.2329, 0.8037, 0.1904], ["H", "2i", 0.035, 0.8411, 0.4947], ["B", "2i", 0.3788, 0.7361, 0.5534], ["P", "2i", 0.2811, 0.9389, 0.8134], ["P", "2i", 0.2998, 0.4207, 0.6982], ["O", "2i", -0.0082, 0.0055, 0.2241], ["O", "2i", 0.05, 0.3578, 0.798], ["O", "2i", 0.2109, 0.811, 0.4412], ["O", "2i", 0.2298, 0.6047, 0.6519], ["O", "2i", 0.2511, 0.8043, 0.9511], ["O", "2i", 0.3711, 0.325, 0.5381], ["O", "2i", 0.4484, 0.8566, 0.6615], ["O", "2i", 0.4332, 0.0826, 0.8515], ["O", "2i", 0.4715, 0.5907, 0.2077]], "relaxed_in": "r²SCAN+U (U = 2.5 eV on Fe)", "starting_structure": "a calculated one from the Materials Project"}, "values": {"sites": {"K": {"Vzz_1e21_V_per_m2": 1.53, "asymmetry": 0.4, "isotope": "39K", "quadrupole_coupling_size_MHz": 2.23, "highest_NQR_line_MHz": 1.14}, "Fe": {"Vzz_1e21_V_per_m2": 1.7, "asymmetry": 0.5}, "H": {"Vzz_1e21_V_per_m2": 4.22, "asymmetry": 0.11, "isotope": "2H", "quadrupole_coupling_size_MHz": 0.292, "highest_NQR_line_MHz": 0.227}, "B": {"Vzz_1e21_V_per_m2": 0.31, "asymmetry": 0.49, "Vzz_axis": "at 46° to its shortest bond (to O)", "isotope": "11B", "quadrupole_coupling_size_MHz": 0.306, "highest_NQR_line_MHz": 0.159}, "P1": {"Vzz_1e21_V_per_m2": 2.17, "asymmetry": 0.26}, "P2": {"Vzz_1e21_V_per_m2": -2.56, "asymmetry": 0.99}, "O1": {"Vzz_1e21_V_per_m2": 9.24, "asymmetry": 0.34, "isotope": "17O", "quadrupole_coupling_size_MHz": 5.72, "highest_NQR_line_MHz": 1.68}, "O2": {"Vzz_1e21_V_per_m2": 9.72, "asymmetry": 0.36, "isotope": "17O", "quadrupole_coupling_size_MHz": 6.02, "highest_NQR_line_MHz": 1.76}, "O3": {"Vzz_1e21_V_per_m2": -14.0, "asymmetry": 0.8, "isotope": "17O", "quadrupole_coupling_size_MHz": 8.69, "highest_NQR_line_MHz": 2.37}, "O4": {"Vzz_1e21_V_per_m2": 12.1, "asymmetry": 0.43, "isotope": "17O", "quadrupole_coupling_size_MHz": 7.47, "highest_NQR_line_MHz": 2.17}, "O5": {"Vzz_1e21_V_per_m2": 9.41, "asymmetry": 0.27, "isotope": "17O", "quadrupole_coupling_size_MHz": 5.82, "highest_NQR_line_MHz": 1.72}, "O6": {"Vzz_1e21_V_per_m2": 12.0, "asymmetry": 0.37, "isotope": "17O", "quadrupole_coupling_size_MHz": 7.41, "highest_NQR_line_MHz": 2.17}, "O7": {"Vzz_1e21_V_per_m2": 11.7, "asymmetry": 0.47, "isotope": "17O", "quadrupole_coupling_size_MHz": 7.27, "highest_NQR_line_MHz": 2.1}, "O8": {"Vzz_1e21_V_per_m2": 9.9, "asymmetry": 0.21, "isotope": "17O", "quadrupole_coupling_size_MHz": 6.13, "highest_NQR_line_MHz": 1.82}, "O9": {"Vzz_1e21_V_per_m2": 8.67, "asymmetry": 0.38, "isotope": "17O", "quadrupole_coupling_size_MHz": 5.37, "highest_NQR_line_MHz": 1.57}}}, "ground_state": {"method": "r²SCAN+U", "program": "dft", "energy_above_hull_meV_per_atom": 0, "magnetic_order": "antiferromagnetic"}, "notes_on_the_results": {"notes": ["By Löwdin's projections, B's p orbital along the axis of Vzz holds 0.57 electrons, and the two across it 0.58 each on average. These counts move charge from anions to cations, so they compare only between sites with like neighbours, and to about 0.03 electron. In our tests an imbalance of under 0.2 electron followed the gradient poorly.", "Where the asymmetry is near 1, Vzz's sign and axis say little."]}, "run_times": {"this_property": ["r²SCAN+U single point with electric field gradients (60 atoms, 64 k-points, spin-polarised): 2.3 min on 16 vCPUs (AMD EPYC).", "r²SCAN+U single point (60 atoms, 64 k-points, spin-polarised): 3.6 min on 16 vCPUs (AMD EPYC).", "Together these used 95 vCPU-minutes."]}}